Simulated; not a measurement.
{"formula": "SrTeO3", "space_group": "Pnma", "property": "electric field gradients and quadrupole couplings", "method": {"name": "r²SCAN", "program": "dft", "known_error": "In our tests on 74 crystals, 83 quadrupole couplings of various elements lay typically 10% from the measured ones, and within 25% four times in five, though small ones can be far off."}, "notes": ["The gradients are for atoms at rest. Vzz is the tensor's principal value of largest size. A coupling is the size of eQVzz/h, for the isotope's tabulated quadrupole moment Q (Stone, IAEA, INDC(NDS)-0833, 2021). A site's number counts its element's sites in the structure's order.", "Spin–orbit coupling is left out, which can move the gradients at and beside Te. In our tests it moved some heavy elements' by next to nothing, and Bi's in Bi₂Se₃ by over half.", "The remaining notes are on the crystal's structure and ground state.", "The gap in r²SCAN is typically 20 to 30% too narrow, by our tests."], "caution": "The crystal's structure or ground state is in some doubt; see the notes after the results.", "structure": {"cell": {"a": 6.694, "b": 8.667, "c": 5.964}, "sites": [["Sr", "4a", 0, 0, 0], ["Te", "4c", 0.006, 0.25, 0.4866], ["O", "4c", 0.0823, 0.25, 0.7888], ["O", "8d", 0.1636, 0.089, 0.3694]], "relaxed_in": "r²SCAN", "starting_structure": "a calculated one from the Open Quantum Materials Database"}, "values": {"sites": {"Sr": {"Vzz_1e21_V_per_m2": 4.0, "asymmetry": 0.52, "isotope": "87Sr", "quadrupole_coupling_size_MHz": 29.5, "highest_NQR_line_MHz": 4.8}, "Te": {"Vzz_1e21_V_per_m2": -43.4, "asymmetry": 0.15}, "O1": {"Vzz_1e21_V_per_m2": 10.6, "asymmetry": 0.17, "Vzz_axis": "towards a neighbouring Te", "isotope": "17O", "quadrupole_coupling_size_MHz": 6.57, "highest_NQR_line_MHz": 1.96}, "O2": {"Vzz_1e21_V_per_m2": 10.1, "asymmetry": 0.15, "Vzz_axis": "towards a neighbouring Te", "isotope": "17O", "quadrupole_coupling_size_MHz": 6.26, "highest_NQR_line_MHz": 1.87}}}, "ground_state": {"method": "r²SCAN", "program": "dft", "energy_above_hull_meV_per_atom": 24, "magnetic_order": "none"}, "notes_on_the_results": {"notes": ["By Löwdin's projections, O1's p orbital along the axis of Vzz holds 1.47 electrons, and the two across it 1.78 each on average; O2's p orbital along the axis of Vzz holds 1.48 electrons, and the two across it 1.78 each on average. These counts move charge from anions to cations, so they compare only between sites with like neighbours, and to about 0.03 electron. In our tests such counts followed large changes of a gradient, but not always those of about 10%.", "The remaining notes are on the crystal's structure and ground state.", "The crystal lies 24 meV per atom above another structure of this formula, one from the Materials Project in space group P2_1/c."]}, "run_times": {"this_property": ["r²SCAN single point with electric field gradients (20 atoms, 120 k-points): 29 s on 4 vCPUs (Intel Xeon).", "r²SCAN single point (20 atoms, 120 k-points): 40 s on 4 vCPUs (Intel Xeon).", "Together these used 4.6 vCPU-minutes."]}}